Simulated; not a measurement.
{"formula": "BeFeGe2O6", "space_group": "C2/c", "property": "Bader charges", "method": {"name": "r²SCAN+U (U = 2.5 eV on Fe), with Bader's analysis of the density", "program": "our DFT code", "known_error": "In our tests on over 100 crystals, our DFT code's and VASP's mean charges of an element differed by 0.01 e in the median, and by about 0.3 e at most, in perchlorates, where our DFT code's match a calculation with all the electrons."}, "notes": ["Sites are numbered by element in the order of the structure's list, and are given only where an element's atoms differ by 0.05 e or more.", "A Bader charge is not an oxidation state: in a salt it's usually smaller, and in an alloy it also counts how the atoms share the space.", "Our own script averages the atoms' charges, and gives any maximum of the density on a bond between two like atoms of a non-metal or metalloid to those atoms.", "The remaining notes are on the crystal's structure and ground state.", "In our tests on oxides, the gap in r²SCAN with a U missed measured ones by 0.5 eV on average, and was about as often too wide as too narrow.", "r²SCAN+U can choose the wrong magnetic order, or give one to a crystal that really has none."], "caution": "The crystal's structure or ground state is in some doubt; see the notes after the results.", "values": {"mean_charges_e": {"Be": 1.77, "Fe": 1.5, "Ge": 2.52, "O": -1.38}, "charges_of_unlike_sites_e": {"O1": -1.42, "O2": -1.43, "O3": -1.3}, "mean_basin_volumes_Å3": {"Be": 1.4, "Fe": 10.4, "Ge": 7.6, "O": 14.3}}, "structure": {"cell": {"a": 9.662, "b": 9.492, "c": 5.308, "beta": 112.35}, "sites": [["Be", "4e", 0, 0.1928, 0.25], ["Fe", "4e", 0, 0.8891, 0.25], ["Ge", "8f", 0.1883, 0.4101, 0.6903], ["O", "8f", 0.1001, 0.2548, 0.5493], ["O", "8f", 0.1135, 0.0877, 0.167], ["O", "8f", 0.1385, 0.445, 0.97]], "relaxed_in": "r²SCAN+U (U = 2.5 eV on Fe)", "starting_structure": "a calculated one from the Alexandria database"}, "ground_state": {"method": "r²SCAN+U", "program": "our DFT code", "energy_above_hull_meV_per_atom": 50, "magnetic_order": "antiferromagnetic", "kind_of_order_is_decided_in_this_method": false}, "notes_on_the_results": {"notes": ["The remaining notes are on the crystal's structure and ground state.", "The magnetic order is undecided, since the lowest states are too close to rank with confidence.", "The gap depends on the order: in r²SCAN+U and on the same k-points, another state, with a net moment of 4.0 μB per formula unit, has a gap that is 0.12 eV narrower."]}, "run_times": {"this_property": ["Our DFT code, r²SCAN+U single point with Bader charges (20 atoms, 168 k-points, spin-polarised): 87 s on 16 vCPUs (Intel Xeon)."]}}